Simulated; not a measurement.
{"formula": "Al4(P2S6)3", "space_group": "C2", "property": "point defect", "of": {"defect": "Cl on S's site", "site": ["S", "4c", 0.0773, 0.0158, 0.7556]}, "method": {"name": "HSE06 supercell at one k-point, with the atoms held where r²SCAN+rVV10 left them after a search in PBEsol, and corrected for its size", "program": "VASP 6.6.1, with our DFT code for the band gap and the permittivities, and pydefect 0.10.1 for the correction", "known_error": "Twenty donors' levels were 0.13 eV from measured ones on average, but the eight deeper than 0.1 eV were 0.3 off and the worst 1.2."}, "notes": ["Only the nearest neighbours are listed, so longer bonds may be left out.", "The remaining notes are on the crystal's structure and ground state.", "The gap in r²SCAN+rVV10 is typically 20 to 30% too narrow, by our tests."], "caution": "Some of these results are doubtful; see the notes after them.", "values": {"host_band_gap_eV": 3.21, "stable_charges": [1, -1], "transition_levels": [{"charges": "+1/-1", "above_valence_band_eV": 1.79, "below_conduction_band_eV": 1.41}]}, "structure": {"cell": {"a": 17.579, "b": 10.152, "c": 6.72, "beta": 106.93}, "sites": [["Al", "2a", 0, 0, 0], ["Al", "2a", 0, 0.3489, 0], ["Al", "4c", 0.1741, 0.5222, 0.0011], ["P", "4c", 0.015, 0.6827, 0.1686], ["P", "4c", 0.1462, 0.1757, 0.8327], ["P", "4c", 0.1881, 0.1874, 0.1693], ["S", "4c", 0.08, 0.8466, 0.2535], ["S", "4c", 0.0773, 0.0158, 0.7556], ["S", "4c", 0.0784, 0.1773, 0.2327], ["S", "4c", 0.0853, 0.5127, 0.2326], ["S", "4c", 0.087, 0.6712, 0.7557], ["S", "4c", 0.0859, 0.3555, 0.7675], ["S", "4c", 0.246, 0.3584, 0.2469], ["S", "4c", 0.2467, 0.1782, 0.7478], ["S", "4c", 0.2485, 0.5214, 0.7483]], "relaxed_in": "r²SCAN+rVV10", "starting_structure": "a calculated one from the Materials Project"}, "ground_state": {"method": "r²SCAN+rVV10", "program": "our DFT code", "energy_above_hull_meV_per_atom": 0, "magnetic_order": "none"}, "notes_on_the_results": {"notes": ["Charges from +1 to −1 were calculated, in a supercell of 56 atoms whose images lie 10.2 Å apart. There, at one mean-value k-point, away from Γ, VASP relaxed 13 defect structures with PBEsol, and then, with r²SCAN+rVV10, the best at each charge that the defect held. A relaxation stops, often at its first step in the second functional, once it is predicted to gain under 4 meV more in the first or 8 meV in the second, and that gain is counted. One that runs out of steps may have up to 50 meV left. The size correction (after Kumagai and Oba) uses a static permittivity of 4.6 to 11.2 by axis. Of three sites it is on the one that is lowest at a charge of +1, by 0.13 and 0.43 eV in PBEsol. Its other charges were started only there, and on another site its levels may differ. Of the nine sites that S has, only three were calculated.", "VASP then ran HSE06 on three of the defect's structures and on the perfect cell, with the atoms held. Those are the states that were stable in r²SCAN or might become so, and the hybrid hasn't tested any other charge. The valence-band top is the perfect cell's highest level, moved by r²SCAN's step from its k-point to the true top, and the gap of 3.2 eV is HSE06's by our DFT code.", "As the Fermi level rises through the gap, the defect's charge goes from +1 to −1. (+1/−1) lies 1.79 eV above the valence-band top and 1.41 eV below the conduction-band bottom. It takes more than one electron at once (negative U), and there the charge 0 lies 0.12 eV higher.", "Counting from the valence-band top, the study from r²SCAN+rVV10's energies, in the same gap, has (+1/−1) at 1.81 eV.", "At a charge of +1, it has 1 P at 2.04 Å, where S had 1 P at 2.00 Å and 1 Al at 2.42 Å (of which 1 Al is now 2.97 Å away). At a charge of −1, it has 1 Al at 2.16 Å, where S had 1 P at 2.00 Å and 1 Al at 2.42 Å (of which 1 P is now 2.72 Å away), and lies 0.7 Å off the site.", "HSE06 often makes so wide a gap too narrow, by a few tenths of an eV or, in the widest, by over 2 eV, so levels may lie further from one edge or both than is given, and one just inside the true gap may be missed."]}, "run_times": {"this_property": ["Our DFT code, r²SCAN single point (28 atoms, 24 k-points): 21 s on 4 vCPUs (AMD EPYC).", "Our DFT code, r²SCAN single point (28 atoms, 60 k-points): 12 s on 16 vCPUs (AMD EPYC).", "Our DFT code, r²SCAN single point with band energies, 3 runs (28 atoms): from 12 s (24 k-points, bands at 17 k-points) to 31 s (24 k-points, bands at 67 k-points) on 16 vCPUs (AMD EPYC), summing to 55 s.", "Our DFT code, HSE06 single point with band energies (28 atoms, 30 k-points, bands at 3 k-points): 3.5 min on 32 vCPUs (AMD EPYC).", "Our DFT code, r²SCAN DFPT Γ-point phonons, permittivity and Born charges with their ground state (28 atoms, 32 k-points, further k-points of its own for the field's response): 3.2 min on 16 vCPUs (AMD EPYC).", "pydefect, finite-size charge corrections, 14 runs: 2 s each on 4 vCPUs, summing to 28 s.", "Its runs, timed or not, include those on the perfect crystal, and the semilocal search for the defect's structures."]}}